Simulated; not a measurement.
{"formula": "Na3RhO4", "space_group": "P2/c", "property": "plasma frequency and Fermi velocity", "method": {"name": "r²SCAN", "program": "The DFT code and BoltzTraP2 26.3.1", "known_error": "In our tests on 28 metals, its plasma frequencies missed the measured ones by 13% in the median and were mostly too high, most of all in the magnets Fe and FeSn, at 1.7 and 2.6 times the measured."}, "notes": ["BoltzTraP2 interpolated the bands from 1168 irreducible k-points. The sums over the Fermi surface are at 300 K, without spin–orbit coupling. The plasma frequency is Drude's, unscreened. All electrons are taken to have one mean free path λ, which isn't calculated. Correlations that make electrons heavier are left out.", "These are the figures of the magnetic order that is given, and can change much with that order.", "The remaining notes are on the crystal's structure and ground state.", "Without a U, r²SCAN can turn an insulating oxide or halide with moments into a metal.", "r²SCAN can give a metal moments that are too large, or that the real one lacks, and can choose the wrong order."], "caution": "Some of these results are doubtful; see the notes after them.", "structure": {"cell": {"a": 5.653, "b": 6.425, "c": 5.38, "beta": 109.76}, "sites": [["Na", "2e", 0, 0.1189, 0.25], ["Na", "2e", 0, 0.619, 0.25], ["Na", "2f", 0.5, 0.3809, 0.25], ["Rh", "2f", 0.5, 0.8729, 0.25], ["O", "4g", 0.2765, 0.3324, 0.5381], ["O", "4g", 0.3045, 0.1007, 0.9971]], "relaxed_in": "r²SCAN", "starting_structure": "a calculated one from the Alexandria database"}, "values": {"plasma_frequency_eV": 1.01, "rms_fermi_velocity_1e5_m_per_s": 1.5, "resistivity_times_mean_free_path_1e-16_ohm_m2": 80.7, "lowest_plasma_frequency_eV": 0.04, "highest_plasma_frequency_eV": 1.66, "resistivity_times_mean_free_path_along_best_axis_1e-16_ohm_m2": 30.6, "resistivity_times_mean_free_path_along_worst_axis_1e-16_ohm_m2": null}, "ground_state": {"method": "r²SCAN", "program": "dft", "energy_above_hull_meV_per_atom": 18, "magnetic_order": "antiferromagnetic", "kind_of_order_is_decided_in_this_method": false}, "notes_on_the_results": {"notes": ["The plasma frequency is 1.66 eV along c, 0.52 along b and 0.04 normal to the bc plane, with a root mean square of 1.01. On their own k-mesh, these sums have 0.20 states per eV and atom at the Fermi level.", "The resistivity times λ is 30.6 × 10⁻¹⁶ Ω m² along c, 224 along b and 29000 normal to the bc plane, with a harmonic mean of 80.7. A product of over 999 isn't given as a value, since it is only rough, and the k-mesh's noise can make it far too low.", "A plasma frequency under 0.2 eV may be mostly the k-mesh's noise.", "In this method it has few carriers, whose number rests on a slight overlap of the bands, so these figures are only rough.", "The remaining notes are on the crystal's structure and ground state.", "The crystal lies 18 meV per atom above another structure of this formula, one from our own calculations in space group C2/m.", "The magnetic order is undecided, since the lowest states are too close to rank with confidence.", "The ground state leaves out spin–orbit coupling, which is strong on Rh, and can change or remove the moments, and with them the order and any gap."]}, "run_times": {"this_property": ["r²SCAN single point with band energies, 9 runs (32 atoms, 240 k-points, spin-polarised): from 76 s to 4.0 min (both of those: bands at 320 k-points) on 16 vCPUs, summing to 25 min.", "BoltzTraP2, band interpolation and Boltzmann transport, 4 runs (32 atoms, 14 bands): from 3 s (66 irreducible k-points) to 8 s (1,168 irreducible k-points) on 4 vCPUs (Intel Xeon), summing to 18 s.", "Together these used 6.7 vCPU-hours."]}}